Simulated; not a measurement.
{"formula": "Hf3Pd2Zn", "space_group": "P4mm", "property": "relaxed structure and formation energy", "method": {"name": "r²SCAN", "program": "dft", "known_error": "On alloys and other crystals with few anions or none in our tests, it missed measured formation enthalpies by 0.05 eV per atom and volumes by 1.5% on average. Its competing phases and elements may have used any of our builds. Put on one zero, their energies agreed within 0.13 meV per atom in nine of ten, but about one magnetic run in fifty ended in another state."}, "notes": ["A learned potential took the relaxation's first steps, and DFT finished it. No distortion of lower symmetry was looked for, except any that an order of spins or orbitals brings, so the crystal may be unstable against one.", "The values with spin–orbit coupling rest on a further run, with no atom moved and the spins started along c. All the others leave it out.", "The hull is built from a list of measured and predicted phases of these elements, in the same method. Most of those were relaxed by a learned potential and then loosely by DFT, which in a few left the potential's cell as it was.", "In our tests the cohesive energies of 22 transition metals missed by 0.4 eV per atom on average, and a compound carries its elements' errors in proportion.", "The states at the Fermi level are averaged over about 0.1 eV.", "A label such as Hf1 counts that element's sites, in the structure's order.", "The formation energy is relative to hcp Hf, fcc Pd (ferromagnetic in r²SCAN, unlike the real metal; the moments lower that metal by about 10 meV per Pd atom) and hcp Zn.", "Our list of phases has no other structure of this formula, so none was compared.", "r²SCAN can give a metal moments that are too large, or that the real one lacks, and can choose the wrong order."], "caution": "Some of these results are doubtful; see the notes after them.", "structure": {"cell": {"a": 3.275, "c": 10.049}, "sites": [["Hf", "1a", 0, 0, 0], ["Hf", "1a", 0, 0, 0.3414], ["Hf", "1b", 0.5, 0.5, 0.5408], ["Pd", "1a", 0, 0, 0.7038], ["Pd", "1b", 0.5, 0.5, 0.167], ["Zn", "1b", 0.5, 0.5, 0.8364]], "relaxed_in": "r²SCAN", "before_relaxation": {"source": "a calculated one from the Open Quantum Materials Database", "space_group": "P4mm", "cell": {"a": 3.266, "c": 10.253}, "sites": [["Hf", "1a", 0, 0, 0], ["Hf", "1a", 0, 0, 0.3414], ["Hf", "1b", 0.5, 0.5, 0.5384], ["Pd", "1a", 0, 0, 0.7004], ["Pd", "1b", 0.5, 0.5, 0.1731], ["Zn", "1b", 0.5, 0.5, 0.8355]]}}, "values": {"formation_energy_eV_per_atom": -0.506, "energy_above_hull_meV_per_atom": 43, "cohesive_energy_eV_per_atom": 5.3, "band_gap_eV": 0.0, "states_at_fermi_level_per_eV_per_atom": 0.54, "unenhanced_sommerfeld_coefficient_mJ_per_K2_per_mol_of_atoms": 1.26, "density_g_per_cm3": 12.54, "volume_Å3_per_atom": 17.96, "magnetic_order": "ferromagnetic", "kind_of_order_is_decided_in_this_method": false, "net_moment_μB_per_formula_unit": 0.56, "formation_energy_with_spin_orbit_eV_per_atom": -0.507, "band_gap_with_spin_orbit_eV": 0.0, "states_at_fermi_level_with_spin_orbit_per_eV_per_atom": 0.54, "dimensions_of_bonding": 3, "is_polar": true, "nearest_neighbours_Å": {"Pd–Zn": 2.67, "Hf–Pd": 2.84, "Hf–Zn": 2.84}, "neighbours": {"Hf1": "4 Zn at 2.84 Å, 5 Pd (4 at 2.86 and 1 at 2.98 Å) and 5 Hf (4 at 3.27 and 1 at 3.43 Å)", "Hf2": "4 Pd at 2.90 Å and 9 Hf (4 at 3.06, 4 at 3.27 and 1 at 3.43 Å)", "Hf3": "4 Pd at 2.84 Å, 1 Zn at 2.97 Å and 8 Hf (4 at 3.06 and 4 at 3.27 Å)", "Pd1": "4 Zn at 2.67 Å and 5 Hf (4 at 2.84 and 1 at 2.98 Å)", "Pd2": "8 Hf (4 at 2.86 and 4 at 2.90 Å), 4 Pd at 3.27 Å and 1 Zn at 3.32 Å", "Zn": "5 Pd (4 at 2.67 and 1 at 3.32 Å), 5 Hf (4 at 2.84 and 1 at 2.97 Å) and 4 Zn at 3.27 Å"}, "lowest_mixture_of_other_formulas": [{"formula": "Hf8Pd3Zn", "space_group": "P4/mmm", "share_of_atoms": 0.5, "formation_energy_eV_per_atom": -0.441, "structure_is_by_analogy": true}, {"formula": "HfPdZn", "space_group": "Cmcm", "share_of_atoms": 0.25, "formation_energy_eV_per_atom": -0.584, "structure_is_from": "OQMD"}, {"formula": "Hf2Pd3Zn", "space_group": "P4mm", "share_of_atoms": 0.25, "formation_energy_eV_per_atom": -0.731, "structure_is_from": "OQMD"}], "energy_above_that_mixture_meV_per_atom": 43}, "notes_on_the_results": {"notes": ["The magnetic order is undecided, since the lowest states are too close to rank with confidence."]}, "run_times": {"relaxation_and_ground_state": ["The learned potential PET-MAD, first guess at the structure, which DFT may not use (6 atoms): 12 s on 4 vCPUs (AMD EPYC).", "r²SCAN single point, 11 runs: from 11 s (6 atoms, 288 k-points, light settings) to 71 s (12 atoms, 144 k-points, spin-polarised, light settings) on 4 vCPUs (AMD EPYC), summing to 7.6 min.", "r²SCAN single point, 2 runs (spin-polarised): 21 s (12 atoms, 484 k-points) and 49 s (24 atoms, 81 k-points, light settings) on 16 vCPUs (AMD EPYC).", "r²SCAN relaxation (6 atoms, 384 k-points, spin-polarised, 6 steps): 17 s on 16 vCPUs (AMD EPYC).", "r²SCAN single point with band energies (6 atoms, 968 k-points, bands at 205 k-points, spin-polarised): 28 s on 16 vCPUs (AMD EPYC).", "r²SCAN single point with density of states (6 atoms, 243 k-points, 1,944-point k-mesh for the density of states, spin-polarised): 21 s on 16 vCPUs (AMD EPYC).", "r²SCAN+SOC single point with density of states (6 atoms, 243 k-points, 1,944-point k-mesh for the density of states): 41 s on 16 vCPUs (AMD EPYC).", "Together these used 78 vCPU-minutes."]}}